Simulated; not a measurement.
{"fragment": "Ni(CH2CHCH2)(CH2CCH2)", "formula": "NiC6H9", "face": "NiSi₂(111)", "about": "Part of a network of reactions for the thermal atomic layer deposition of NiSi2 on itself. The slab was cut from the crystal at rev-vdW-DF2's lattice (a = 5.437 Å), and is 10.9 Å thick, with its lowest 50% of atoms held and Si outermost. In rev-vdW-DF2 it had the lowest surface energy of 18 endings of 9 low-index faces that aren't polar, each in its smallest cell, at chemical potentials midway between those of the film's equilibria with its two neighbouring solids. In rev-vdW-DF2's tests of this slab with Cl, CO and an adatom, a finer k-mesh than the energies' moved an energy of adsorption by up to 0.02 eV (2.5%), a wider cell (where the site was the same) by 0.009 eV (1.1%), and more held layers by 0.01 eV (1.2%), where the percentages are of those energies' mean size.", "method": "Plane-wave PAW DFT. rev-vdW-DF2 made the structures and vibrations, from starts that learned potentials proposed, and r²SCAN+rVV10, optB88-vdW and RPBE are single points on those structures. optB88-vdW is close kin to rev-vdW-DF2, so their agreement shows little, and RPBE has no dispersion, so it binds large fragments too weakly. A star marks what is adsorbed. Each fragment is alone in its cell on a clean face, where a film that grows is crowded and rough. Energies are electronic, with no zero-point energy unless they say so. The slab is Ni36Si72, with its lowest 54 atoms held, in a cell of 1.15 nm² by 27.5 Å, with a dipole correction. Its k-mesh is 2×2 shifted for structures and 3×3 shifted for energies, which are extrapolated from a Gaussian smearing of 0.2 eV. Each energy had a search for lower electronic states. rev-vdW-DF2's also tested for a magnet, and the other methods have spin only where it found one. Free molecules and solids were relaxed in rev-vdW-DF2 too, in cells and meshes of their own, and each method has one cutoff for them and the slab. Atoms count as bonded within 1.22 times the sum of their covalent radii plus 0.1 Å, and hollows of different stacking aren't told apart. Wavenumbers are with the slab held still, so by the reduced mass the stretch of a bond to one of its atoms is too low, by up to about half where that atom is much the lighter.", "search": "The learned potential PET-MAD relaxed 112 starts, which were made by docking it at random sites. It then tried 96 changes to the lowest. Another learned potential relaxed 144 more starts. DFT relaxed 5 of the proposed structures.", "known_errors": ["Against 9 binding energies of H, O and small molecules on Ru, Rh and Ir, derived from measurements, the mean absolute error was 0.33 eV (29% of the mean size) in rev-vdW-DF2, 0.49 (43%) in r²SCAN+rVV10, 0.33 (29%) in optB88-vdW and 0.29 (25%) in RPBE. In rev-vdW-DF2, all of them were too strong. RPBE's error is mostly that of NH₃ and two alkanes, which it binds too weakly or not at all. In rev-vdW-DF2, 7 differences between them of over 0.2 eV (0.61 on average) were 25% off, and 100% had the right sign. So rev-vdW-DF2 missed our pass mark (0.2 eV and 25%, with differences under 50% off and 85% right in sign). Trends between faces are barely tested. No measured case had a halogen, a precursor or a large ligand, or was on Mo or a compound.", "In all 26 whole reactions that were checked against tabulated enthalpies (of metal halides, carbonyls and RuO₄), all four methods put the way from the gaseous precursor to the film too far uphill, by a mean 1.6 to 1.9 eV a molecule (47% to 57% of the mean size). Their spread doesn't show this error, and how it's shared among the steps is unknown.", "A random 75 early fragments were searched again, about three times as hard and from another seed. In rev-vdW-DF2 that found a state over 0.1 eV lower (3% of a mean formation energy) in 6 of them, by at most 0.8 eV. The larger ones among them had had about 50 to 65 starts on PET-MAD, where later ones have 112."], "first_starts_that_became_something_else_on_PET-MAD": {"Ni(CH2CCH2)* + CH2CHCH2*": 4, "Ni(CH2CHCH2C(CH2)CH2)*": 2, "Ni(CH2CHCH2)* + CH2CCH2*": 2}, "formation_energy_eV": {"reaction": "Ni(solid) + 6 CH4(g) → Ni(CH2CHCH2)(CH2CCH2)* + 7.5 H2(g)", "rev-vdW-DF2": 4.91, "r²SCAN+rVV10": 5.41, "optB88-vdW": 4.81, "RPBE": 6.73, "range": "1.92 eV, 35% of their mean size (0.60 eV without RPBE)", "signs": "agree"}, "in_rev-vdW-DF2": {"bonded": "Ni to 1 Ni and 2 Si; C to 1 Si (×2)", "bonds_to_the_slab_Å": {"Ni1–Si(s)": [2.36, 2.4], "Ni1–Ni(s)": [2.53], "C7–Si(s)": [1.94], "C13–Si(s)": [1.92]}, "own_bonds_Å": {"Ni1–C2": 2.08, "Ni1–C5": 2.29, "C2–C5": 1.39, "C5–C7": 1.5, "Ni1–C10": 2.12, "Ni1–C13": 2.04, "C10–C13": 1.42, "Ni1–C14": 2.15, "C13–C14": 1.42}, "bader_charge_e": -1.24, "bader_charges_e": {"Ni1": 0.23, "C2": -0.1, "C5": -0.07, "C7": -0.59, "C10": -0.13, "C13": -0.68, "C14": -0.14}, "work_function_eV": {"clean": 4.74, "with_it": 4.15}, "d_band_centre_of_the_bonded_atoms_when_clean_eV": -2.67, "largest_move_of_a_slab_atom_Å": 0.19, "poses_and_their_eV_above_it_on_the_structures_mesh": [["Ni to 1 Ni and 2 Si; C to 1 Si (×2)", 0.0], ["Ni to 1 Ni and 2 Si; C to 1 Si (×3)", 0.1], ["Ni to 1 Ni and 2 Si; C to 1 Si (×3); C to 1 Ni and 1 Si", 0.33], ["Ni to 1 Ni and 2 Si; C to 1 Si (×2)", 0.41], ["Ni to 1 Ni and 1 Si; C to 1 Si (×3)", 0.49]], "structure_Å": "Ni1 0.00 0.00 1.55; C2 -0.29 -1.16 3.25; H3 -1.34 -1.38 3.41; H4 0.20 -0.54 4.00; C5 0.48 -2.04 2.49; H6 1.57 -1.97 2.56; C7 -0.03 -3.35 1.96; H8 -1.08 -3.51 2.25; H9 0.57 -4.15 2.43; C10 -1.17 1.55 2.39; H11 -1.22 1.31 3.46; H12 -2.13 1.83 1.94; C13 0.05 2.02 1.83; C14 1.25 1.53 2.40; H15 2.22 1.80 1.96; H16 1.29 1.26 3.45; Ni(s) 0.03 0.58 -0.91; Si(s) -1.79 -0.51 0.10; Si(s) 1.84 -0.50 0.09; Si(s) 0.05 -3.72 0.06; Si(s) 0.04 2.76 0.06"}, "run_times": ["a search for a fragment's poses with the learned potential PET-MAD (124 atoms): 1,921 s on 16 vCPUs (AMD EPYC).", "relaxations with a learned potential, and not DFT (124 atoms): 36 s on one shared H100.", "rev-vdW-DF2 relaxation of a slab, 6 runs (108 to 124 atoms): 33 to 241 s each on 16 vCPUs (AMD EPYC).", "rev-vdW-DF2 single point on a slab, with a search for lower electronic states, 4 runs (108 to 124 atoms): 26 to 354 s each on 16 vCPUs (AMD EPYC).", "r²SCAN+rVV10 single point on a slab, with a search for lower electronic states, 2 runs (108 to 124 atoms): 128 to 276 s each on 16 vCPUs (AMD EPYC).", "optB88-vdW single point on a slab, with a search for lower electronic states, 2 runs (108 to 124 atoms): 47 to 62 s each on 16 vCPUs (AMD EPYC).", "RPBE single point on a slab, with a search for lower electronic states, 2 runs (108 to 124 atoms): 45 to 46 s each on 16 vCPUs (AMD EPYC).", "rev-vdW-DF2 force constants of an adsorbate by finite differences in the DFT code, 3 runs (124 atoms): 437 to 865 s each on 16 vCPUs (AMD EPYC)."]}